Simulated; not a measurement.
{"formula": "Fe2GaSi", "space_group": "P4/mmm", "property": "optical response and colour of a metal", "method": {"name": "r²SCAN", "program": "dft", "known_error": "In our tests on 21 metals, its reflectance near 633 nm missed the measured one by 4 percentage points in the median, but by 19 to 28 in copper, TiN and AuAl₂, and in an earlier test by 38 in VN."}, "notes": ["The spectrum is that of independent particles, without local fields or spin–orbit coupling. The free electrons' damping isn't calculated, but taken as 0.1 eV. The transitions between bands are smeared by 0.1 eV, and their lifetimes, which would smooth peaks and dips, are left out.", "A reflectance is a flat surface's at normal incidence, and the colour is that of its mirror reflection in daylight. They and ε are means over polarisations. The film is free-standing and has that mean ε, and the sunlight is AM1.5G. The sphere is far smaller than the wavelength, and a value for a range is a mean over photon energy. The dip is the lowest clear local minimum from 390 to 750 nm, and its place is only rough.", "These are the figures of the magnetic order that is given, and can change much with that order. The plasma energy and colour can be far off if the moments are false.", "The lowest plasmon is taken as the first energy at which ε₁ rises through zero with an ε₂ under 2, or under 5 if that zero is sharp. The strongest peak of energy loss can lie far higher. Over 8 eV ε₁ often grazes zero, so the plasmon can be many eV wide, and another zero could have counted. Its energy hasn't been tested against measurement.", "The remaining notes are on the crystal's structure and ground state.", "r²SCAN puts the magnetic metals Cr, Fe and Co too low in energy beside many of their compounds, so one that has been made can seem unstable, most of all where that element is among its competing phases."], "caution": "The crystal's structure or ground state is in some doubt; see the notes after the results.", "values": {"unscreened_plasma_energy_of_free_electrons_eV": 5.19, "least_unscreened_plasma_energy_over_polarisations_eV": 4.87, "polarisation_of_plasmon_and_onset": "none, as they are those of the mean ε", "lowest_plasmon_eV": 22.19, "interband_onset_eV": null, "reflectance_percent": {"450 nm": 42, "550 nm": 51, "633 nm": 52, "650 nm": 51}, "permittivity_at_633_nm": {"ε1": 6.6, "ε2": 22}, "dip_in_reflectance": {"wavelength_nm": 460, "reflectance_percent": 41}, "interband_ε2": {"0.5 eV": 10, "0.75 eV": 7.9, "1 eV": 5.3, "1.25 eV": 7.4, "1.5 eV": 12, "2 eV": 22, "3 eV": 15, "5 eV": 7.5}, "colour_CIELAB": {"L*": 76, "a*": 1, "b*": 7, "C*": 7}, "sunlight_absorbed_by_an_opaque_piece_percent": 49, "daylight_through_a_10_nm_film_percent": 26, "width_of_hyperbolic_range_eV": 0.0, "absorption_of_a_small_sphere_in_water_um2_per_um3": {"400 to 700 nm": 15, "700 to 1350 nm": 8.0}, "mean_interband_ε2_from_800_to_2500_nm": 8.1}, "structure": {"cell": {"a": 2.771, "c": 5.665}, "sites": [["Fe", "2g", 0, 0, 0.2667], ["Ga", "1c", 0.5, 0.5, 0], ["Si", "1d", 0.5, 0.5, 0.5]], "relaxed_in": "r²SCAN", "starting_structure": "a calculated one from the Alexandria database"}, "ground_state": {"method": "r²SCAN", "program": "dft", "energy_above_hull_meV_per_atom": 141, "magnetic_order": "ferromagnetic", "kind_of_order_is_decided_in_this_method": false}, "notes_on_the_results": {"notes": ["The free electrons' plasma energy is 5.19 eV (5.3 across c and 4.9 along c). The mean ε₁ first rises through zero at 1.15 eV, but with an ε₂ of 7.8 that is too damped to count as a plasmon. The lowest zero that is sharp, or has little loss, is the plasmon at 22.19 eV.", "Up to 8 eV, the mean ε₂ of the transitions between bands has local peaks of 22 at 2.0 eV, 16 at 2.9 eV and 21 at 7.2 eV. It is already over 1 at 0.3 eV, the lowest energy that is looked at, so no onset is given. A clear window, in which it stays under 1 just above the plasmon, is looked for only where the plasmon lies under 5 eV.", "Between 0.5 and 5 eV, a small sphere of it in water absorbs with its most prominent peak at 3.43 eV, where its cross-section for each volume is 48 μm² per μm³ and ε is −1.2 + 6.8i for the polarisation that absorbs most. The sphere's plasmon needs ε₁ near −3.5 and a small ε₂.", "From 7.25 eV to 7.35 eV, ε₁ is negative for one polarisation and positive for another, and that is the widest of several such stretches. But to count as hyperbolic it has to be larger in size than ε₂ in both, and no such range is 0.05 eV wide. Within that stretch it comes nearest at 7.30 eV, where ε is −2.1 + 21i across c and 2.4 + 22i along c.", "The remaining notes are on the crystal's structure and ground state.", "The magnetic order is undecided, since the lowest states are too close to rank with confidence. DFT often gives a metal weak moments that the real one lacks, so this one's may not be real."]}, "run_times": {"this_property": ["r²SCAN single point with independent-particle optics (4 atoms, 4,624 k-points, 26 empty bands, spin-polarised): 23 min on 4 vCPUs (AMD EPYC)."]}}